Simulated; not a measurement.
{"formula": "SrRhIrAs2", "space_group": "I-4m2", "property": "Mössbauer parameters", "of": {"nucleus": "193Ir"}, "method": {"name": "r²SCAN", "program": "dft", "known_error": "These runs use's own PAW data, which differ from the ground state's."}, "notes": ["Spin–orbit coupling is left out, which can move the gradients at and beside Ir. In our tests it moved some heavy elements' by next to nothing, and Bi's in Bi₂Se₃ by over half."], "values": {"sites": {"Ir": {"isomer_shift_mm_per_s": -0.63, "quadrupole_splitting_mm_per_s": 0.41, "Vzz_1e21_V_per_m2": 2.67, "asymmetry": 0, "Vzz_axis": "along c"}}}, "structure": {"cell": {"a": 4.042, "c": 12.282}, "sites": [["Sr", "2a", 0, 0, 0], ["Rh", "2c", 0, 0.5, 0.25], ["Ir", "2d", 0, 0.5, 0.75], ["As", "4e", 0, 0, 0.3633]], "relaxed_in": "r²SCAN", "starting_structure": "a calculated one from the Alexandria database"}, "ground_state": {"method": "r²SCAN", "program": "dft", "energy_above_hull_meV_per_atom": 7, "magnetic_order": "none"}, "notes_on_the_results": {"notes": ["The parameters are for atoms at rest. Velocities are for the γ ray of 73 keV. The splitting has the sign of eQVzz, for the ground level's tabulated quadrupole moment Q of +751 mb (Stone, IAEA, INDC(NDS)-0833, 2021).", "By Löwdin's projections in the DFT code, Ir's d orbitals hold 8.06 electrons, and dxy + dx²−y² − (dxz + dyz)/2 − dz² is −0.13, with z along the axis of Vzz. These counts move charge from anions to cations, so they compare only between sites with like neighbours, and to about 0.03 electron. A positive imbalance makes Vzz more positive, but uneven p orbitals, which aren't counted, often outweigh it.", "The isomer shift is against Ir metal, from the density at the nucleus by a straight line that is fitted to the measured shifts of 7 sites. So few sites make the known error itself unsure, and five of them are complex ions, which we calculated in salts of our own choice."]}, "run_times": {"this_property": ["r²SCAN single point with electric field gradients (5 atoms, 4,000 k-points): 64 s on 4 vCPUs (Intel Xeon).", "r²SCAN single point with electric field gradients on a coarser k-mesh as a check (5 atoms, 1,944 k-points): 17 s on 4 vCPUs (Intel Xeon).", "r²SCAN single point (5 atoms, 864 k-points): 22 s on 4 vCPUs (AMD EPYC).", "Together these used 6.9 vCPU-minutes."]}}